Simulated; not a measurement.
{"formula": "CrNb3Se6", "space_group": "P6_322", "property": "magnetocrystalline anisotropy and orbital moments", "method": {"name": "r²SCAN with spin–orbit coupling, in the projected form, by second variation, summed by tetrahedra, without the spins' canting", "program": "dft", "known_error": "On 20 ferromagnetic metals in our tests, given their measured structures and orders, it had the measured easy direction for 16 and the anisotropy constant within a factor of two for 10, but another order can reverse its sign. r²SCAN has no unique form for spins that can tilt. On 60 random magnets with small cells, in the DFT code but with smearing, older PAW data and coarser k-meshes, the spin–orbit part in its multicollinear form, which we trust less, differed from the projected form's by a median of 21%, and had the other sign for 6."}, "notes": ["The anisotropy is for 0 K, and includes the dipolar energy. We haven't tested the orbital moments against measurements.", "An element's sites are numbered as they come in the structure.", "The remaining notes are on the crystal's structure and ground state.", "Without a U, r²SCAN can turn an insulating sulfide or selenide with moments into a metal, as r²SCAN did GaV₄S₈ in our tests, though most such metals had no gap in HSE06 either.", "r²SCAN can give a metal moments that are too large, or that the real one lacks, and can choose the wrong order."], "values": {"anisotropy_constant_MJ_per_m3": -0.43, "anisotropy_energy_meV_per_magnetic_atom": -0.54, "easy_plane_at_right_angles_to": "c", "direction_is_clear_of_the_k_point_error": true, "spin_magnetisation_T": 0.17, "orbital_moments_μB": {"spins along c": {"Cr": -0.003, "Nb1": -0.014, "Nb2": 0.015, "Se": 0.001}, "spins along [120]": {"Cr": 0.019, "Nb1": -0.006, "Nb2": 0.004, "Se": 0.003}}}, "structure": {"cell": {"a": 6.041, "c": 12.855}, "sites": [["Cr", "2c", "1/3", "2/3", 0.25], ["Nb", "2a", 0, 0, 0], ["Nb", "4f", "1/3", "2/3", 0.5011], ["Se", "12i", 0.002, 0.3327, 0.8704]], "relaxed_in": "r²SCAN", "starting_structure": "a calculated one from the Materials Project"}, "ground_state": {"method": "r²SCAN", "program": "dft", "energy_above_hull_meV_per_atom": 0, "magnetic_order": "ferromagnetic"}, "notes_on_the_results": {"notes": ["Spin–orbit coupling is added to the collinear state by second variation. In r²SCAN the spin moments within atomic spheres are Cr 3.10, Nb2 −0.10 μB.", "The spins lie in the plane at right angles to c. Along c they cost 0.54 meV per magnetic atom more, so K = −0.43 MJ/m³, to within about 0.09 from the k-points and how they are summed. The order has less symmetry than the crystal, and these directions are for one of its domains.", "In meV per magnetic atom, the energy along [120] less that along c is made of −0.61 from spin–orbit coupling in second variation with smearing, +0.08 from removing the smearing and −0.01 from the dipolar fields between the atoms (without a sample's shape). Half the change in each element's spin–orbit energy is Cr +0.02, Nb −0.25, Se −0.35. That splits what two elements cause together equally between them, and would add up to the first part if second order were exact.", "Orbital moments are means over a site's atoms, projected on orthogonalised (Löwdin) atomic orbitals, in second variation, and positive where parallel to the atom's spin.", "The anisotropy field 2|K|/M would be 6.2 T, but no field, magnetic hardness or energy product is given as a value where μ₀M is under 0.2 T.", "The dipolar part is summed over the spin density of the run without spin–orbit coupling. It leaves out each atom's field on itself, taking an atom to be all the points that lie nearest to it.", "In its projected form, r²SCAN sees the spin density only along the direction that is being tested, so a tilt of the spins away from that direction has no exchange field. Symmetry lets the spins cant when they lie along some of these directions. The projected form leaves out the energy of that canting, which can exceed the whole anisotropy, and reverse its sign.", "The finest k-mesh has 864 points. The directions' energies are summed on it by tetrahedra, which have no smearing but converge more slowly with the k-mesh. The density, the spin and orbital moments and the elements' shares have a Gaussian smearing of 0.1 eV. The PAW data and the cutoff, of 528 eV, are the defaults of the DFT code."]}, "run_times": {"this_property": ["r²SCAN single point (20 atoms, 108 k-points, spin-polarised): 46 s on 8 vCPUs (Intel Xeon).", "NumPy and SciPy, dipolar sum over the spin density: 10 s on 8 vCPUs (Intel Xeon).", "r²SCAN single point with force-theorem magnetic anisotropy, continued from the converged state (20 atoms, 108 k-points, 864-point k-mesh for the non-self-consistent bands, spin-polarised): 9.1 min on 8 vCPUs (Intel Xeon).", "Together these used 80 vCPU-minutes."]}}